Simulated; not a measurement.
{"formula": "Y2Co2Ni15", "space_group": "R-3m", "property": "relaxed structure and formation energy", "method": {"name": "r²SCAN", "program": "dft", "known_error": "On magnetic metals in our tests, it missed measured formation enthalpies by 0.08 eV per atom and volumes by 2% on average. Its competing phases and elements may have used any of our builds. Put on one zero, their energies agreed within 0.13 meV per atom in nine of ten, but about one magnetic run in fifty ended in another state."}, "notes": ["A learned potential took the relaxation's first steps, and DFT finished it. No distortion of lower symmetry was looked for, except any that an order of spins or orbitals brings, so the crystal may be unstable against one.", "The hull is built from a list of measured and predicted phases of these elements, in the same method. Most of those were relaxed by a learned potential and then loosely by DFT, which in a few left the potential's cell as it was.", "In our tests the cohesive energies of 22 transition metals missed by 0.4 eV per atom on average, and a compound carries its elements' errors in proportion.", "The states at the Fermi level are averaged over about 0.1 eV.", "A label such as Ni1 counts that element's sites, in the structure's order.", "The formation energy is relative to hcp Y (ferromagnetic in r²SCAN, unlike the real metal; the moments lower that metal by about 40 meV per Y atom), ferromagnetic fcc Co (lower in r²SCAN than its usual form) and ferromagnetic fcc Ni.", "Our list of phases has no other structure of this formula, so none was compared.", "r²SCAN puts the magnetic metals Cr, Fe and Co too low in energy beside many of their compounds, so one that has been made can seem unstable, most of all where that element is among its competing phases. In our tests, the formation energies of CoSb, Co₂P, Zr₂Co, HfCo₂, FeGe, FeSi and Cr₃Si lay about 0.1 to 0.2 eV per atom above measured ones, but those of Pt's alloys with Cr or Fe (CrPt₃, FePt, FePt₃ and Fe₃Pt) lay about as far below.", "r²SCAN can give a metal moments that are too large, or that the real one lacks, and can choose the wrong order."], "structure": {"cell": {"a": 8.219, "c": 11.98}, "sites": [["Y", "6c", 0, 0, 0.3412], ["Co", "6c", 0, 0, 0.0956], ["Ni", "9d", 0.5, 0, 0.5], ["Ni", "18f", 0.2937, 0, 0], ["Ni", "18h", 0.1657, 0.8343, 0.1775]], "relaxed_in": "r²SCAN", "before_relaxation": {"source": "a calculated one from the Alexandria database", "space_group": "R-3m", "cell": {"a": 8.285, "c": 12.116}, "sites": [["Y", "6c", 0, 0, 0.3417], ["Co", "6c", 0, 0, 0.0931], ["Ni", "9d", 0.5, 0, 0.5], ["Ni", "18f", 0.2954, 0, 0], ["Ni", "18h", 0.1654, 0.8346, 0.1779]]}}, "values": {"formation_energy_eV_per_atom": -0.161, "energy_above_hull_meV_per_atom": 29, "cohesive_energy_eV_per_atom": 4.77, "band_gap_eV": 0.0, "states_at_fermi_level_per_eV_per_atom": 0.99, "unenhanced_sommerfeld_coefficient_mJ_per_K2_per_mol_of_atoms": 2.34, "density_g_per_cm3": 8.36, "volume_Å3_per_atom": 12.3, "magnetic_order": "ferromagnetic", "kind_of_order_is_decided_in_this_method": true, "net_moment_μB_per_formula_unit": 11.23, "dimensions_of_bonding": 3, "is_polar": false, "nearest_neighbours_Å": {"Co–Co": 2.29, "Ni–Ni": 2.35, "Y–Ni": 2.92}, "neighbours": {"Y": "18 Ni at 2.92 to 3.16 Å and 1 Co at 2.94 Å", "Co": "1 Co at 2.29 Å, 12 Ni (3 at 2.52, 3 at 2.56 and 6 at 2.67 Å) and 1 Y at 2.94 Å", "Ni1": "8 Ni (4 at 2.35 and 4 at 2.37 Å), 2 Co at 2.52 Å and 2 Y at 3.16 Å [icosahedron]", "Ni2": "8 Ni at 2.35 to 2.52 Å, 2 Co at 2.67 Å and 2 Y at 2.92 Å [distorted icosahedron]", "Ni3": "8 Ni at 2.37 to 2.52 Å, 1 Co at 2.56 Å and 3 Y (1 at 2.97, 1 at 3.07 and 1 at 3.13 Å) [distorted icosahedron]"}, "shortest_distances_of_other_pairs_Å": {"Y–Y": 3.8}, "lowest_mixture_of_other_formulas": [{"formula": "YNi5", "space_group": "P6/mmm", "share_of_atoms": 0.632, "formation_energy_eV_per_atom": -0.292, "structure_is_from": "the Materials Project"}, {"formula": "CoNi8", "space_group": "I4/mmm", "share_of_atoms": 0.203, "formation_energy_eV_per_atom": -0.007, "structure_is_from": "Alexandria"}, {"formula": "CoNi", "space_group": "Pmma", "share_of_atoms": 0.165, "formation_energy_eV_per_atom": -0.024, "structure_is_from": "our own calculations"}], "energy_above_that_mixture_meV_per_atom": 29}, "notes_on_the_results": {"notes": ["The relaxed crystal is itself among the listed phases, one from Alexandria."]}, "run_times": {"relaxation_and_ground_state": ["The learned potential PET-OMat, first guess at the structure, which DFT may not use (19 atoms): 12 s on 4 vCPUs (AMD EPYC).", "r²SCAN single point, 2 runs (19 atoms): 48 s (50 k-points, spin-polarised) and 56 s (175 k-points, light settings) on 4 vCPUs (Intel Xeon).", "r²SCAN single point, 9 runs (spin-polarised): from 14 s (19 atoms, 196 k-points, light settings) to 5.5 min (38 atoms, 192 k-points) on 16 vCPUs (Intel Xeon), summing to 16 min.", "r²SCAN relaxation, 2 runs (spin-polarised): 57 s (19 atoms, 175 k-points, 6 steps) and 3.7 min (38 atoms, 96 k-points, 4 steps) on 16 vCPUs (Intel Xeon).", "r²SCAN single point, 4 runs (spin-polarised, light settings): from 53 s (19 atoms, 175 k-points) to 4.0 min (38 atoms, 108 k-points) on 16 vCPUs, summing to 9.1 min.", "r²SCAN single point with band energies (19 atoms, 500 k-points, bands at 110 k-points, spin-polarised): 43 s on 16 vCPUs (Intel Xeon).", "Together these used 8.1 vCPU-hours."]}}